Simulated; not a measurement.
{"formula": "Ta5Si3", "space_group": "I4/mcm", "property": "relaxed structure and ground state", "method": {"name": "B3LYP", "program": "dft", "in_general": "The crystal is relaxed with density functional theory in a plane-wave PAW code, using B3LYP, a hybrid functional that was fitted to molecules, with a fifth of exact exchange, with spin. DFT starts from a learned potential's guess (PET-MAD or PET-OMat) where that lies near the starting structure, and from the starting structure too where the guess goes far. A few collinear magnetic orders are tried wherever a moment survives, and the relaxation keeps the starting symmetry unless such an order lowers it. All this is at 0 K, for perfectly ordered crystals, without zero-point energy, spin–orbit coupling, a Hubbard U or long-range dispersion forces. Here r²SCAN relaxes each crystal first and searches its magnetic orders. B3LYP then relaxes it again on a coarser k-mesh, and its energy is corrected to the usual mesh by the change that r²SCAN shows between the two. In HSE06, where we tested it, that leaves an error of about 2 meV per atom in an insulator, and up to 20 in a metal. Where both functionals give a crystal no moments and a gap of over 0.15 eV, and r²SCAN shows that the coarser mesh displaces its structure, that is corrected in the same way."}, "notes": ["B3LYP began from r²SCAN's result, and ran on a coarser k-mesh. Its energy is corrected to the usual mesh by the change that r²SCAN shows between the two, which in a metal leaves it uncertain by 5 to 20 meV per atom."], "structure": {"cell": {"a": 6.57, "c": 12}, "sites": [["Ta", "4c", 0, 0, 0], ["Ta", "16l", 0.1653, 0.6653, 0.1502], ["Si", "4a", 0, 0, 0.25], ["Si", "8h", 0.3699, 0.8699, 0]], "relaxed_in": "B3LYP", "starting_structure": "a measured one from the Crystallography Open Database", "before_relaxation": {"space_group": "I4/mcm", "cell": {"a": 6.517, "c": 11.873}, "sites": [["Ta", "4c", 0, 0, 0], ["Ta", "16l", 0.166, 0.666, 0.15], ["Si", "4a", 0, 0, 0.25], ["Si", "8h", 0.375, 0.875, 0]]}}, "values": {"volume_Å3_per_atom": 16.19, "density_g_per_cm3": 12.68, "formation_energy_eV_per_atom": -0.533, "band_gap_eV": 0.0, "magnetic_order": "none"}, "measured": ["Measured at an unlisted temperature: a = 6.517 Å and c = 11.873 Å (Planseeberichte für Pulvermetallurgie 9, 54, 1961; COD 1528331). The relaxed volume is 2.7% larger. In the measured cell, the relaxed fractional coordinates put every atom within 0.05 Å of its measured place. One Si atom's nearest Si in the measured crystal lies at 2.30 Å, and in the relaxed one those two lie 2.42 Å apart. Either the calculation or the measurement may be at fault, since published coordinates are often much less sure than the cell."], "notes_on_the_results": {"notes": ["Relaxed Ta₅Si₃: space group I4/mcm, 16 atoms in the primitive cell, 16.19 Å³ per atom, 12.68 g/cm³", "Neighbours: Ta1 has 6 Si (4 at 2.58 and 2 at 3.00 Å) and 8 Ta at 3.04 Å. Ta2 has 5 Si (1 at 2.62, 2 at 2.66 and 2 at 2.73 Å) and 10 Ta at 2.87 to 3.47 Å. Si1 has 10 Ta (8 at 2.73 and 2 at 3.00 Å). Si2 has 1 Si at 2.42 Å and 8 Ta (2 at 2.58, 2 at 2.62 and 4 at 2.66 Å).", "Formation energy: −0.533 eV per atom, from bcc Ta (space group Im-3m) and Si (space group Fd-3m).", "Magnetism: no moments. No lower state with moments came from a search in r²SCAN, or from a start with high spins in B3LYP.", "r²SCAN had relaxed the crystal to 15.79 Å³ per atom.", "Band gap (B3LYP): none, so it is a metal."]}, "run_times": {"this_calculation": ["r²SCAN single point, 6 runs (16 atoms): from 6 s (75 k-points) to 16 s (147 k-points, spin-polarised, light settings) on 4 vCPUs, summing to 70 s.", "r²SCAN single point (16 atoms, 432 k-points): 8 s on 16 vCPUs (AMD EPYC).", "r²SCAN relaxation, 2 runs (16 atoms): 9 s (144 k-points, 5 steps) and 10 s (432 k-points, 3 steps) on 16 vCPUs (AMD EPYC).", "B3LYP single point, 3 runs (16 atoms, 75 k-points): from 65 s to 5.2 min (spin-polarised) on 16 vCPUs (AMD EPYC), summing to 9.5 min.", "B3LYP relaxation (16 atoms, 75 k-points, 7 steps): 5.5 min on 16 vCPUs (AMD EPYC).", "Together these used 4.2 vCPU-hours."]}}